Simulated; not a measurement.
{"step": "Al(CH3)2BrCl* → Al(CH3)BrCl* + CH3*", "face": "Al₃Ti(110)", "about": "Part of a network of reactions for the thermal atomic layer deposition of Al3Ti on itself. The slab was cut from the crystal at rev-vdW-DF2's lattice (a = 3.833, c = 8.610 Å), and is 8.1 Å thick, with its lowest 57% of atoms held and Al outermost. In rev-vdW-DF2 it had the lowest surface energy of 23 endings of 9 low-index faces that aren't polar, each in its smallest cell, at chemical potentials midway between those of the film's equilibria with its two neighbouring solids. In rev-vdW-DF2's tests of this slab with Cl, CO and an adatom, a finer k-mesh than the energies' moved an energy of adsorption by up to 0.03 eV (1.9%), a wider cell (where the site was the same) by 0.007 eV (0.5%), and more held layers by 0.07 eV (4.5%), where the percentages are of those energies' mean size.", "method": "Plane-wave PAW DFT in our DFT code. rev-vdW-DF2 made the structures and vibrations, from starts that learned potentials proposed, and r²SCAN+rVV10, optB88-vdW and RPBE are single points on those structures. optB88-vdW is close kin to rev-vdW-DF2, so their agreement shows little, and RPBE has no dispersion, so it binds large fragments too weakly. A star marks what is adsorbed. Each fragment is alone in its cell on a clean face, where a film that grows is crowded and rough. Energies are electronic, with no zero-point energy unless they say so. The slab is Al66Ti18, with its lowest 48 atoms held, in a cell of 1.40 nm² by 27.5 Å, with a dipole correction. Its k-mesh is 2×2 shifted for structures and 3×3 shifted for energies, which are extrapolated from a Gaussian smearing of 0.2 eV. Each energy had a search for lower electronic states. rev-vdW-DF2's also tested for a magnet, and the other methods have spin only where it found one. Wavenumbers are with the slab held still, so by the reduced mass the stretch of a bond to one of its atoms is too low, by up to about half where that atom is much the lighter. Reactants and products are each at their lowest found, and apart, from runs that aren't among those timed here. Atoms count as bonded within 1.22 times the sum of their covalent radii plus 0.1 Å, and hollows of different stacking aren't told apart.", "search": "The learned potential PET-MAD began 18 scans and 40 guesses with the bonds half made, and refined the lowest, which it also tried at 24 other places. Another learned potential climbed from 32 copies of the lowest tops. DFT tried 5 of the lowest paths, and a lower one may exist. Moves between sites and conformers are taken to be faster than the step. One calculator jumped between all these structures, which is the likely cause of any warning on its trajectory's energy.", "known_errors": ["Against 15 barriers of small molecules on Ru, Rh, Ir and NiAl, derived from measurements (three are those of functionals that match molecular beams, one of them RPBE), the mean absolute error was 0.41 eV (46% of the mean size) in rev-vdW-DF2, 0.50 (55%) in r²SCAN+rVV10, 0.35 (39%) in optB88-vdW and 0.16 (18%) in RPBE. On average rev-vdW-DF2 put the 7 from the gas 0.56 eV (77%) too low, the 5 splittings on the surface 0.29 eV (31%) too low and the 3 recombinations 0.28 eV (22%) too high. In rev-vdW-DF2, 29 differences between them of over 0.2 eV (0.87 on average) were 58% off, and 86% had the right sign. So rev-vdW-DF2 missed our pass mark (0.2 eV and 25%, with differences under 50% off and 85% right in sign). RPBE met it. Trends between faces are barely tested. No measured case had a halogen, a precursor or a large ligand, or was on Mo or a silicide.", "In all 26 whole reactions that were checked against tabulated enthalpies (of metal halides, carbonyls and RuO₄), all four methods put the way from the gaseous precursor to the film too far uphill, by a mean 1.6 to 1.9 eV a molecule (47% to 57% of the mean size). Their spread doesn't show this error, and how it's shared among the steps is unknown.", "A random 162 steps were searched again on PET-MAD alone, about three times as hard and from another seed. In rev-vdW-DF2 its top was over 0.1 eV lower (about 14% of a typical barrier) in 24, and that much higher in 11. Only 10 of the lower ones were converged saddles that lead to the products, and those were at most 0.5 eV lower.", "As a test of the program alone, VASP made r²SCAN+rVV10 single points on the same structures for 1099 steps of smaller fragments without spin. Its barriers differed from our DFT code's by a mean 0.004 eV (0.6% of their mean size), and by at most 0.03."], "outcome": "The top is a saddle that was converged on DFT's forces, with a negative curvature along its mode. DFT relaxations from its two sides gave the structures before and after it. Those could stop at 0.05 eV/Å, so either may be a shelf and no true minimum.", "top_above_the_reactants_eV": {"rev-vdW-DF2": 0.89, "r²SCAN+rVV10": 0.91, "optB88-vdW": 0.97, "RPBE": 1.13, "range": "0.24 eV, 25% of their mean size (0.08 eV without RPBE)"}, "reaction_energy_eV": {"rev-vdW-DF2": -0.32, "r²SCAN+rVV10": -0.37, "optB88-vdW": -0.22, "RPBE": -0.19, "range": "0.18 eV, 65% of their mean size (0.15 eV without RPBE)", "signs": "agree"}, "rates": {"about": "By transition-state theory, at kT/h over the highest in free energy of the top and the two sides, with no tunnelling, diffusion or count of equivalent paths. Where two fragments meet, a constant is per site, and is to be multiplied by both coverages. The adsorbate's atoms vibrate harmonically on a rigid slab, with imaginary modes and those under 50 cm⁻¹ raised to that, which understates the entropy of what is loosely bound.", "°C": [200, 300, 400], "forward": {"rev-vdW-DF2_zero_point_change_to_the_top_eV": 0.0, "rev-vdW-DF2_prefactor_over_the_top_at_300_°C_per_s": "4.8e+11", "log10_rate_constant_per_s": {"rev-vdW-DF2": [2.2, 3.8, 5.0], "r²SCAN+rVV10": [2.0, 3.7, 4.9], "optB88-vdW": [1.3, 3.1, 4.4], "RPBE": [-0.3, 1.8, 3.2], "range": [2.5, 2.0, 1.8], "range_without_RPBE": [0.9, 0.7, 0.6]}}, "backward": {"rev-vdW-DF2_zero_point_change_to_the_top_eV": 0.03, "rev-vdW-DF2_prefactor_over_the_top_at_300_°C_per_s": "1.8e+11", "log10_rate_constant_per_s": {"rev-vdW-DF2": [-2.0, 0.3, 1.9], "r²SCAN+rVV10": [-2.6, -0.3, 1.4], "optB88-vdW": [-1.7, 0.5, 2.1], "RPBE": [-3.1, -0.6, 1.1], "range": [1.4, 1.1, 1.0], "range_without_RPBE": [0.9, 0.8, 0.7]}}}, "in_rev-vdW-DF2": {"apart": {"Al(CH3)2BrCl*": "Br to 1 Al; Cl to 1 Al", "Al(CH3)BrCl*": "Al to 4 Al and 1 Ti; Br to 1 Al; Cl to 1 Al", "CH3*": "C to 1 Al"}, "along_the_path": {"before": {"eV_against_the_top_on_the_structures_mesh": -0.69, "parting_Al1–C7_Å": 1.96, "bonded": "Br to 1 Al; Cl to 1 Al"}, "top": {"eV_against_the_top_on_the_structures_mesh": 0.0, "parting_Al1–C7_Å": 2.21, "bonded": "Al to 1 Al; Br to 1 Al; C to 1 Al; Cl to 1 Al"}, "after": {"eV_against_the_top_on_the_structures_mesh": -1.06, "parting_Al1–C7_Å": 3.5, "bonded": "Al to 4 Al and 1 Ti; Br to 1 Al; C to 1 Al; Cl to 1 Al"}}, "at_the_top": {"bonds_to_the_slab_Å": {"Al1–Al(s)": [2.71], "Br2–Al(s)": [2.81], "C7–Al(s)": [2.2], "Cl11–Al(s)": [2.32]}, "own_bonds_Å": {"Al1–Br2": 2.41, "Al1–C3": 1.97, "Al1–C7": 2.21, "Al1–Cl11": 2.52}, "bader_charge_e": -1.16, "bader_charges_e": {"Al1": 2.07, "Br2": -0.8, "C3": -0.68, "C7": -0.94, "Cl11": -0.87}, "work_function_eV": {"clean": 4.3, "with_it": 4.48}, "largest_move_of_a_slab_atom_Å": 0.19, "wavenumbers_cm-1": "50i 29 41 60 73 80 117 134 148 161 188 266 277 287 310 354 574 617 645 667 724 1180 1188 1368 1382 1403 1406 2891 2932 2946 3003 3023 3028", "structure_Å": "Al1 0.00 0.00 2.46; Br2 -2.38 -0.33 2.72; C3 1.10 0.20 4.08; H4 1.16 -0.73 4.66; H5 0.72 1.01 4.72; H6 2.13 0.48 3.79; C7 0.52 -2.14 2.25; H8 -0.20 -2.16 3.10; H9 1.54 -2.21 2.64; H10 0.31 -3.09 1.72; Cl11 0.02 2.52 2.33; Al(s) 0.48 -1.39 0.18; Al(s) -2.29 -1.28 0.08; Al(s) 0.46 2.95 0.09"}}, "run_times": ["a search for a fragment's poses with the learned potential PET-MAD (95 atoms): 615 s on 16 vCPUs (Intel Xeon).", "a search for a step's saddles with the learned potential PET-MAD (95 atoms): 2,465 s on 16 vCPUs (Intel Xeon).", "rev-vdW-DF2 search for a saddle and its ends in our DFT code, with the learned potential PET-MAD choosing the steps, 2 runs (95 atoms): 485 to 3,842 s each on 16 vCPUs (AMD EPYC).", "rev-vdW-DF2 relaxation of a slab in our DFT code (84 atoms): 22 s on 16 vCPUs (AMD EPYC).", "rev-vdW-DF2 single point on a slab in our DFT code, with a search for lower electronic states, 3 runs (84 to 95 atoms): 15 to 598 s each on 16 vCPUs (AMD EPYC, Intel Xeon).", "r²SCAN+rVV10 single point on a slab in our DFT code, with a search for lower electronic states, 2 runs (84 to 95 atoms): 85 to 111 s each on 16 vCPUs (AMD EPYC).", "optB88-vdW single point on a slab in our DFT code, with a search for lower electronic states, 2 runs (84 to 95 atoms): 29 to 82 s each on 16 vCPUs (AMD EPYC, Intel Xeon).", "RPBE single point on a slab in our DFT code, with a search for lower electronic states, 2 runs (84 to 95 atoms): 21 to 51 s each on 16 vCPUs (AMD EPYC).", "searches for saddles and their ends with a learned potential, and not DFT (95 atoms): 29 s on one shared H100.", "rev-vdW-DF2 force constants of an adsorbate by finite differences in our DFT code, 2 runs (95 atoms): 602 to 915 s each on 16 vCPUs (AMD EPYC, Intel Xeon)."]}